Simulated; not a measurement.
{"formula": "Zn2PN3", "space_group": "Cmc2_1", "property": "relaxed structure and ground state", "method": {"name": "PBE", "program": "VASP 6.6.1", "in_general": "The crystal is relaxed with density functional theory in VASP, a plane-wave PAW code, using PBE, a GGA functional, with spin. DFT starts from a learned potential's guess (PET-MAD or PET-OMat) where that lies near the starting structure, and from the starting structure too where the guess goes far. A few collinear magnetic orders are tried wherever a moment survives, and the relaxation keeps the starting symmetry unless such an order lowers it. All this is at 0 K, for perfectly ordered crystals, without zero-point energy, spin–orbit coupling, a Hubbard U or long-range dispersion forces. VASP gives the energies, forces and stresses, and our own optimiser moves the atoms and the cell, with the stress corrected for the finite cutoff."}, "structure": {"cell": {"a": 9.412, "b": 5.5, "c": 4.986}, "sites": [["Zn", "8b", 0.1648, 0.1588, 0], ["P", "4a", 0, 0.3406, 0.4852], ["N", "4a", 0, 0.3813, 0.8312], ["N", "8b", 0.1444, 0.1963, 0.4031]], "relaxed_in": "PBE", "starting_structure": "a calculated one from the Materials Project", "before_relaxation": {"space_group": "Cmc2_1", "cell": {"a": 9.332, "b": 5.45, "c": 4.93}, "sites": [["Zn", "8b", 0.1648, 0.1592, 0], ["P", "4a", 0, 0.3404, 0.4871], ["N", "4a", 0, 0.3821, 0.8326], ["N", "8b", 0.1441, 0.1962, 0.4048]]}}, "values": {"volume_Å3_per_atom": 10.75, "density_g_per_cm3": 5.24, "formation_energy_eV_per_atom": -0.355, "band_gap_eV": 2.49, "least_direct_gap_eV": 3.22, "magnetic_order": "none"}, "notes_on_the_results": {"notes": ["Relaxed Zn₂PN₃: space group Cmc2_1, 12 atoms in the primitive cell, 10.75 Å³ per atom, 5.24 g/cm³", "Neighbours: Zn has 4 N (2 at 2.02, 1 at 2.03 and 1 at 2.15 Å) [ZnN₄ tetrahedron, angles 105 to 114°]. P has 4 N (2 at 1.63, 1 at 1.71 and 1 at 1.74 Å). N1 has 2 P at 1.71 and 1.74 Å (124° apart) and 2 Zn at 2.15 Å. N2 has 1 P at 1.63 Å and 3 Zn (2 at 2.02 and 1 at 2.03 Å). The shortest Zn–Zn distance is 3.04 Å.", "Formation energy: −0.355 eV per atom, from hcp Zn (space group P6_3/mmc), black P (space group Cmce; measured enthalpies usually start from red P or else from white P, which lies higher) and N₂ molecules.", "Magnetism: no moments survive from a start with parallel spins.", "Band gap (PBE): 2.49 eV, indirect, from a point near k = (1, 0.32, 0) to Γ. The least direct gap is 3.22 eV, at Γ. Here k is in the reciprocal axes of the conventional cell."]}, "run_times": {"this_calculation": ["VASP, PBE single point, 2 runs (12 atoms): 35 s (48 k-points, spin-polarised, light settings) and 36 s (160 k-points) on 16 vCPUs.", "The learned potential PET-OMat, finite-difference Hessian to precondition DFT's relaxation (12 atoms): 9 s on 4 vCPUs (Intel Xeon).", "VASP, PBE relaxation (12 atoms, 48 k-points, 3 steps): 48 s on 16 vCPUs (AMD EPYC).", "VASP, PBE single point with band energies (12 atoms, 72 k-points, bands at 137 k-points): 60 s on 16 vCPUs (Intel Xeon).", "Together these used 48 vCPU-minutes."]}}